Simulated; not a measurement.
{"formula": "Li5TiCl8", "space_group": "Cmmm", "property": "relaxed structure and formation energy", "method": {"name": "r²SCAN+U (U = 1.4 eV on Ti)", "program": "dft", "known_error": "On oxides and halides with a U in our tests, it missed measured formation enthalpies by 0.03 eV per atom and volumes by 1% on average. Its competing phases and elements may have used any of our builds. Put on one zero, their energies agreed within 0.13 meV per atom in nine of ten, but about one magnetic run in fifty ended in another state."}, "notes": ["A learned potential took the relaxation's first steps, and DFT finished it. No distortion of lower symmetry was looked for, except any that an order of spins or orbitals brings, so the crystal may be unstable against one.", "The hull is built from a list of measured and predicted phases of these elements, in the same method. Most of those were relaxed by a learned potential and then loosely by DFT, which in a few left the potential's cell as it was.", "The energies of the metals with a U, and of O₂, F₂ and Cl₂, each have a shift that is fitted to measured formation enthalpies.", "A label such as Li1 counts that element's sites, in the structure's order.", "The formation energy is relative to bcc Li, Ti's fitted energy and Cl₂'s fitted energy.", "Our list of phases has no other structure of this formula, so none was compared.", "Its gap is called direct or indirect in the zone of the magnetic cell, which is twice as large as the crystal's primitive cell and folds its bands.", "In our tests on five chlorides and bromides, the gap in r²SCAN with a U was up to 1.5 eV too narrow.", "r²SCAN+U can choose the wrong magnetic order, or give one to a crystal that really has none.", "A U can give moments to a compound with one d electron that really has none, as it does the metal SrVO₃, and VO₂, whose ions really pair."], "caution": "Some of these results are doubtful; see the notes after them.", "values": {"formation_energy_eV_per_atom": -2.012, "energy_above_hull_meV_per_atom": 0, "band_gap_eV": 1.95, "gap_is_direct": false, "least_direct_gap_eV": 1.97, "density_g_per_cm3": 2.24, "volume_Å3_per_atom": 19.4, "magnetic_order": "antiferromagnetic", "kind_of_order_is_decided_in_this_method": false, "net_moment_μB_per_formula_unit": 0.0, "dimensions_of_bonding": 3, "is_polar": false, "nearest_neighbours_Å": {"Ti–Cl": 2.43, "Li–Cl": 2.48}, "neighbours": {"Li1": "6 Cl (2 at 2.51 and 4 at 2.57 Å) [LiCl₆ octahedron, angles 84 to 96°]", "Li2": "6 Cl (2 at 2.48, 2 at 2.60 and 2 at 2.66 Å) [LiCl₆ octahedron, angles 82 to 97°]", "Ti": "6 Cl (4 at 2.43 and 2 at 2.46 Å) [TiCl₆ octahedron]", "Cl1": "5 Li (4 at 2.48 and 1 at 2.51 Å)", "Cl2": "1 Ti at 2.46 Å and 4 Li at 2.66 Å", "Cl3": "1 Ti at 2.43 Å and 3 Li (1 at 2.57 and 2 at 2.60 Å)"}, "shortest_distances_of_other_pairs_Å": {"Li–Li": 3.38, "Li–Ti": 3.63}, "lowest_mixture_of_other_formulas": [{"formula": "LiCl", "space_group": "Fm-3m", "share_of_atoms": 0.714, "formation_energy_eV_per_atom": -2.059, "structure_is_from": "the Materials Project"}, {"formula": "TiCl3", "space_group": "P-1", "share_of_atoms": 0.286, "formation_energy_eV_per_atom": -1.892, "structure_is_from": "the Materials Project"}], "energy_above_that_mixture_meV_per_atom": -1}, "structure": {"cell": {"a": 7.241, "b": 10.342, "c": 7.253}, "sites": [["Li", "2a", 0, 0, 0], ["Li", "8m", 0.25, 0.25, 0.2327], ["Ti", "2d", 0, 0, 0.5], ["Cl", "4i", 0, 0.2427, 0], ["Cl", "4j", 0, 0.2381, 0.5], ["Cl", "8o", 0.2372, 0, 0.2633]], "relaxed_in": "r²SCAN+U (U = 1.4 eV on Ti)", "before_relaxation": {"source": "a calculated one, made by putting other elements into a structure from the Materials Project or the Crystallography Open Database and relaxing it with the learned potential PET-OMat", "space_group": "Cmmm", "cell": {"a": 7.314, "b": 10.286, "c": 7.31}, "sites": [["Li", "2a", 0, 0, 0], ["Li", "8m", 0.25, 0.25, 0.2323], ["Ti", "2d", 0, 0, 0.5], ["Cl", "4i", 0, 0.2442, 0], ["Cl", "4j", 0, 0.2383, 0.5], ["Cl", "8o", 0.2335, 0, 0.2635]]}}, "notes_on_the_results": {"notes": ["The lowest orders that were compared lie within 1 meV per magnetic atom of each other, so in this method the crystal would order only below about 10 K, if at all, unless other pairs of spins couple more strongly.", "Through its 6 Cl, Li1 shares edges with 8 Li and 2 Ti. Through its 6 Cl, Li2 shares edges with 6 Li and 2 Ti, and corners with 6 Li (Li–Cl–Li 169 to 177°). Through its 6 Cl, Ti shares edges with 10 Li.", "The magnetic order is undecided, since the lowest states are too close to rank with confidence.", "The gap depends on the order: in r²SCAN+U and on the same k-points, another state, with a net moment of 1.0 μB per formula unit, has a gap that is 0.18 eV narrower.", "Occupations of the d shells' natural orbitals, out of 1 for each spin, with U = 1.4 eV on Ti: Ti, majority 0.99, 0.28, 0.24, 0.10, 0.09 and minority 0.24, 0.22, 0.09, 0.08, 0.06.", "The electrons with a U may settle in several states, and this is the lowest that a search found in this cell."]}, "run_times": {"relaxation_and_ground_state": ["The learned potential PET-MAD, first guess at the structure, which DFT may not use (14 atoms): 13 s on 4 vCPUs (AMD EPYC).", "r²SCAN+U single point, 10 runs: from 4 s (14 atoms, 36 k-points, light settings) to 27 s (28 atoms, 16 k-points, spin-polarised, light settings) on 4 vCPUs (Intel Xeon), summing to 2.5 min.", "r²SCAN+U single point, 5 runs (spin-polarised): from 5 s (14 atoms, 144 k-points) to 19 s (28 atoms, 72 k-points) on 16 vCPUs, summing to 57 s.", "r²SCAN+U search for the lowest filling of the orbitals, 2 runs (spin-polarised, light settings): 16 s (28 atoms, 9 k-points) and 30 s (14 atoms, 8 k-points) on 4 vCPUs.", "r²SCAN+U relaxation (14 atoms, 48 k-points, spin-polarised, 5 steps): 8 s on 16 vCPUs (AMD EPYC).", "r²SCAN+U single point with band energies, 2 runs (28 atoms, 72 k-points, spin-polarised): 23 s (bands at 35 k-points) and 23 s (bands at 8 k-points) on 16 vCPUs (Intel Xeon).", "Together these used 43 vCPU-minutes."]}}